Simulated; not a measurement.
{"formula": "Bi2In4S9", "space_group": "P-3c1", "property": "point defect", "of": {"defect": "Cr on In's site", "site": ["In", "4d", "1/3", "2/3", 0.0199]}, "method": {"name": "HSE06 supercell at one k-point, with the atoms held where r²SCAN left them after a search in PBEsol, and corrected for its size", "program": "VASP 6.6.1, with our DFT code for the band gap and the permittivities, and pydefect 0.10.1 for the correction", "known_error": "Twelve levels of V to Ni in five semiconductors, none an oxide or halide, lay 0.2 eV too near the valence band on average and up to 0.75."}, "notes": ["Where Cr has a partly filled d or f shell, its levels are less sure, since its structures and spins come from semilocal functionals, and a hybrid too can misplace such a shell.", "Only the nearest neighbours are listed, so longer bonds may be left out.", "The remaining notes are on the crystal's structure and ground state.", "Without spin–orbit coupling, the gap in r²SCAN of a compound of Pb, Bi or Po can be far wider than the real one, as it is in PbTe and Bi₂Te₃.", "With spin–orbit coupling a gap in r²SCAN is usually too narrow, so it needn't be nearer the real one than the gap without."], "caution": "The crystal's structure or ground state is in some doubt; see the notes after the results.", "values": {"host_band_gap_eV": 1.95, "stable_charges": [0, -1], "transition_levels": [{"charges": "0/-1", "above_valence_band_eV": 1.56, "below_conduction_band_eV": 0.39}]}, "structure": {"cell": {"a": 6.765, "c": 18.208}, "sites": [["Bi", "4c", 0, 0, 0.146], ["In", "4d", "1/3", "2/3", 0.0199], ["In", "4d", "1/3", "2/3", 0.3154], ["S", "6f", 0.32, 0, 0.25], ["S", "12g", 0.0343, 0.3829, 0.919]], "relaxed_in": "r²SCAN", "starting_structure": "a calculated one from the Alexandria database"}, "ground_state": {"method": "r²SCAN", "program": "our DFT code", "energy_above_hull_meV_per_atom": 54, "magnetic_order": "none"}, "notes_on_the_results": {"notes": ["Charges from +3 to −3 were calculated, in a supercell of 90 atoms whose images lie 11.7 Å apart. There, at one mean-value k-point, away from Γ, VASP relaxed 41 defect structures with PBEsol, and then, with r²SCAN, the best at each charge that the defect held. A relaxation stops, often at its first step in the second functional, once it is predicted to gain under 4 meV more in the first or 8 meV in the second, and that gain is counted. One that runs out of steps may have up to 50 meV left. The size correction (after Kumagai and Oba) uses a static permittivity of 25 to 29 by axis. Of two sites it is on the one that is lowest at a charge of +3, by 0.44 eV in PBEsol. Its other charges were started only there, and on another site its levels may differ.", "VASP then ran HSE06 on six of the defect's structures and on the perfect cell, with the atoms held. Those are the states that were stable in r²SCAN or might become so, with any other spin that lay lowest in PBEsol but that neither of the two could hold, and the hybrid hasn't tested any other charge. The valence-band top is the perfect cell's highest level, moved by r²SCAN's step from its k-point to the true top, and the gap of 2.0 eV is HSE06's by our DFT code. These values leave out spin–orbit coupling, which narrows the ground state's gap by 0.22 eV.", "As the Fermi level rises through the gap, the defect's charge goes from 0 to −1. (0/−1) lies 1.56 eV above the valence-band top and 0.39 eV below the conduction-band bottom. No positive state was found to be stable in the gap (though the crossing (+1/0) lies only 0.09 eV inside the valence band).", "Counting from the valence-band top, the study from r²SCAN's energies, in the same gap, has (0/−1) at 1.77 eV.", "At a charge of 0, with three unpaired electrons and 89% of the atoms' spin on one Cr, it has 6 S at 2.46 Å, where In had 6 S at 2.59 to 2.70 Å. At a charge of −1, with four unpaired electrons and 91% of the atoms' spin on one Cr, it has 6 S at 2.49 to 2.60 Å, where In had 6 S at 2.59 to 2.70 Å.", "In HSE06 some of the charge is in a band at a charge of −3, so that state is left out.", "The remaining notes are on the crystal's structure and ground state.", "Another structure of this formula, a measured one (COD 2107395) in space group P2_1/m, lies 48 meV per atom below the crystal.", "The ground state's band edges weren't searched for again with spin–orbit coupling, so its gap with that may be too wide."]}, "run_times": {"this_property": ["Our DFT code, r²SCAN single point (30 atoms, 36 k-points): 20 s on 4 vCPUs (AMD EPYC).", "Our DFT code, HSE06 single point with band energies (30 atoms, 36 k-points, bands at 2 k-points): 3.6 min on 32 vCPUs (AMD EPYC).", "Our DFT code, r²SCAN single point with band energies (30 atoms, 36 k-points, bands at 4 k-points): 18 s on 16 vCPUs (AMD EPYC).", "Our DFT code, r²SCAN DFPT Γ-point phonons, permittivity and Born charges with their ground state (30 atoms, 36 k-points, further k-points of its own for the field's response): 2.3 min on 16 vCPUs (AMD EPYC).", "pydefect, finite-size charge corrections, 54 runs: 2 to 6 s each on 4 vCPUs, summing to 2.3 min.", "Its runs, timed or not, include those on the perfect crystal, and the semilocal search for the defect's structures."]}}